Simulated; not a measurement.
{"formula": "Sr2InBi4", "space_group": "I4/mmm", "property": "electric field gradients and quadrupole couplings", "method": {"name": "r²SCAN+rVV10", "program": "dft", "known_error": "In our tests on 74 crystals, 83 quadrupole couplings of various elements lay typically 10% from the measured ones, and within 25% four times in five, though small ones can be far off."}, "notes": ["The gradients are for atoms at rest. Vzz is the tensor's principal value of largest size. A coupling is the size of eQVzz/h, for the isotope's tabulated quadrupole moment Q (Stone, IAEA, INDC(NDS)-0833, 2021, and for Bi arXiv:2503.19488). The gradients are calculated with harder PAW data than usual, which can change the gradients at elements other than Bi by about a tenth.", "Spin–orbit coupling is left out, which can move the gradients at and beside In and Bi. In our tests it moved some heavy elements' by next to nothing, and Bi's in Bi₂Se₃ by over half."], "caution": "Some of these results are doubtful; see the notes after them.", "values": {"sites": {"Sr": {"Vzz_1e21_V_per_m2": 2.07, "asymmetry": 0.71, "isotope": "87Sr", "quadrupole_coupling_size_MHz": 15.3, "highest_NQR_line_MHz": 2.44}, "In": {"Vzz_1e21_V_per_m2": 5.16, "asymmetry": 0.0, "isotope": "115In", "quadrupole_coupling_size_MHz": 96.4, "highest_NQR_line_MHz": 16.1}, "Bi": {"Vzz_1e21_V_per_m2": -73.1, "asymmetry": 0.61, "Vzz_axis": "at 86° to its shortest bond (to Bi)", "isotope": "209Bi", "quadrupole_coupling_size_MHz": 746, "highest_NQR_line_MHz": 120}}}, "structure": {"cell": {"a": 6.809, "c": 10.229}, "sites": [["Sr", "4c", 0, 0.5, 0], ["In", "2a", 0, 0, 0], ["Bi", "8f", 0.25, 0.25, 0.25]], "relaxed_in": "r²SCAN+rVV10", "starting_structure": "a calculated one from the Alexandria database"}, "ground_state": {"method": "r²SCAN+rVV10", "program": "dft", "energy_above_hull_meV_per_atom": 77, "magnetic_order": "none"}, "notes_on_the_results": {"notes": ["By Löwdin's projections, Bi's p orbital along the axis of Vzz holds 1.32 electrons, and the two across it 0.99 each on average. These counts move charge from anions to cations, so they compare only between sites with like neighbours, and to about 0.03 electron. In our tests such counts followed large changes of a gradient, but not always those of about 10%.", "At Sr and In, a coarser mesh of k-points may change the gradient by up to a quarter, or by 0.04 × 10²¹ V/m² where it is small."]}, "run_times": {"this_property": ["r²SCAN+rVV10 single point with electric field gradients, 2 runs (7 atoms, 800 eV cutoff): 33 s (12×12×12 k-mesh) and 34 s (800 k-points) on 16 vCPUs (AMD EPYC).", "r²SCAN+rVV10 single point (7 atoms, 400 k-points): 18 s on 4 vCPUs (AMD EPYC).", "Together these used 19 vCPU-minutes."]}}